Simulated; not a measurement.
{"formula": "ZrNI", "space_group": "R-3m", "property": "orbital make-up of the electronic states", "method": {"name": "r²SCAN+rVV10, with Löwdin's projections of the states", "program": "our DFT code", "known_error": "In our tests on 61 crystals, our DFT code and VASP agreed within 0.05 eV on a centre and 1 point on a share nine times in ten, but another choice of orbitals often changes a share by 10 to 60% of itself, and typically moves a centre by 0.1 eV, or by 0.3 for an early metal's d and 0.7 for a metal's p."}, "notes": ["Our DFT code projects the states on free atoms' orbitals, made orthogonal by Löwdin's method, and our own script averages over energy, so counts and shares are approximate.", "A shell's centre is the mean energy of the middle 80% of its filled states, over all its element's atoms, and its marks are the means around their 10% and 90% points. Its count includes its share of the bonds, so a formally empty shell has one too.", "What a shell has below the lowest energy that is counted, as in the 2s bands of N, O and F, is left out, so its count can be short.", "Energies are from the valence-band top, and states are counted down to −12 eV. A shell may have gaps between its marks, so its centre is a mean and needn't be a level. Weight in a distant band can pull a mark far out, and the centre too.", "The shares of the highest filled and the lowest empty state are means over any states that are degenerate with them. Those within 0.3 eV can differ, since a flatter band nearby can outweigh that state.", "The rest of the states lies in shells that aren't named, such as most elements' outer s, or in no orbital, as between the atoms. Most metals' empty p shells aren't projected on, so their neighbours' counts and shares take in part of that weight.", "These states are calculated without spin–orbit coupling, which would split I 5p.", "The remaining notes are on the crystal's structure and ground state.", "A real form can lie above another if it is made at high pressure or temperature. DFT can also misrank two forms, as r²SCAN puts rutile above anatase, and hcp Co above bcc.", "With spin–orbit coupling a gap in r²SCAN+rVV10 is usually too narrow, so it needn't be nearer the real one than the gap without."], "caution": "The crystal's structure or ground state is in some doubt; see the notes after the results.", "structure": {"cell": {"a": 3.724, "c": 31.555}, "sites": [["Zr", "6c", 0, 0, 0.207], ["N", "6c", 0, 0, 0.1392], ["I", "6c", 0, 0, 0.3899]], "relaxed_in": "r²SCAN+rVV10", "starting_structure": "a calculated one from the Materials Project"}, "values": {"filled_shells": {"Zr 4d": {"electrons_per_atom": 2.1, "centre_eV": -3.63, "lower_mark_eV": -4.9, "upper_mark_eV": -1.6}, "N 2p": {"electrons_per_atom": 4.1, "centre_eV": -3.35, "lower_mark_eV": -4.9, "upper_mark_eV": -1.4}, "I 5p": {"electrons_per_atom": 5.2, "centre_eV": -2.56, "lower_mark_eV": -4.5, "upper_mark_eV": -0.9}}, "shares_within_0.3_eV_of_the_valence_band_top_percent": {"I 5p": 85, "N 2p": 9, "Zr 4d": 5, "the rest": 1}, "shares_within_0.3_eV_of_the_conduction_band_bottom_percent": {"Zr 4d": 83, "N 2p": 9, "I 5p": 6, "the rest": 2}, "shares_of_the_highest_filled_state_percent": {"I 5p": 93, "N 2p": 4, "Zr 4d": 2, "the rest": 1}, "shares_of_the_lowest_empty_state_percent": {"Zr 4d": 83, "N 2p": 8, "I 5p": 8, "the rest": 1}}, "ground_state": {"method": "r²SCAN+rVV10", "program": "our DFT code", "energy_above_hull_meV_per_atom": 13, "magnetic_order": "none"}, "notes_on_the_results": {"notes": ["The remaining notes are on the crystal's structure and ground state.", "The crystal lies 13 meV per atom above another structure of this formula, one from the Materials Project in space group Pmmn.", "At its size, the gap in r²SCAN+rVV10 is typically 20 to 40% too narrow, by our tests, and can be under half the real one."]}, "run_times": {"this_property": ["Our DFT code, r²SCAN+rVV10 single point with density of states (6 atoms, 9×9×9 k-mesh, 17×17×17 k-mesh for the density of states): 17 s on 16 vCPUs (AMD EPYC)."]}}